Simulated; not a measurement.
{"formula": "TlAlSn2F8", "space_group": "P-1", "property": "refractive index and optical absorption", "method": {"name": "r²SCAN by independent particles, moved to HSE06's gap, without excitons, local fields, phonons or spin–orbit coupling", "program": "dft", "known_error": "In our tests on 54 crystals with direct gaps over 1.2 eV, it missed the refractive index measured below the gap by 3% on average, while Abbe numbers were about a quarter too high, and absorption near the edge was often only half the measured."}, "notes": ["If p, d or f levels of Tl form a band edge, spin–orbit coupling mixes them, which can brighten a weak or forbidden transition, though not one that parity forbids, and can shrink the spread between polarisations.", "The onsets share the error of HSE06's gap. In our tests on ten halides of Tl or Pb, HSE06 without spin–orbit coupling missed the measured gap by 0.3 eV on average, either way.", "In our tests on five halides of Tl or Pb, HSE06's gap with the coupling was 0.4 to 1.0 eV narrower than the measured one.", "Coordinates of k are in the reciprocal axes of the conventional cell.", "The remaining notes are on the crystal's structure and ground state.", "Without spin–orbit coupling, the gap in r²SCAN of a halide of Tl or Pb is typically about 10% too narrow.", "With spin–orbit coupling a gap in r²SCAN is usually too narrow, so it needn't be nearer the real one than the gap without."], "caution": "Some of these results are doubtful; see the notes after them.", "values": {"refractive_index_at_long_wavelengths": 1.75, "electronic_permittivity": 3.05, "refractive_index_at_589_nm": 1.79, "refractive_index_at_589_nm_by_polarisation": {"at 48° from a": 1.73, "at 10° from c": 1.79, "at 48° from b": 1.84}, "birefringence_at_long_wavelengths": 0.087, "birefringence_at_589_nm": 0.112, "abbe_number": 24, "onset_of_direct_absorption_at_1_per_μm_eV": 4.48, "onset_above_band_gap_eV": 0.23, "onset_of_direct_absorption_at_10_per_μm_eV": 4.78, "direct_absorption_at_589_nm_per_μm": 0, "efficiency_of_an_ideal_solar_cell_0.5_μm_thick_by_direct_absorption_percent": 0.0}, "structure": {"cell": {"a": 4.925, "b": 6.454, "c": 7.395, "alpha": 67.69, "beta": 63.18, "gamma": 83.08}, "sites": [["Tl", "1a", 0, 0, 0], ["Al", "1b", 0, 0, 0.5], ["Sn", "2i", 0.4896, 0.4348, 0.2602], ["F", "2i", -0.0288, 0.7688, 0.4294], ["F", "2i", 0.3453, 0.1283, 0.2499], ["F", "2i", 0.2234, 0.8427, 0.6396], ["F", "2i", 0.2151, 0.5616, 0.0652]], "relaxed_in": "r²SCAN", "starting_structure": "a calculated one from the Alexandria database"}, "ground_state": {"method": "r²SCAN", "program": "dft", "energy_above_hull_meV_per_atom": 20, "magnetic_order": "none"}, "notes_on_the_results": {"notes": ["Every transition is moved up by 0.66 eV, which makes the least direct gap 4.43 eV, as in HSE06. The band gap in HSE06 is 4.25 eV, and without phonons nothing is absorbed between the two.", "The transition across r²SCAN's least direct gap, at the zone-boundary point k = (0.5, −0.5, 0), is forbidden or nearly so: its Kane energy 2|p|²/m is under 0.01 eV. The first transition at that point whose mean Kane energy is 1 eV or more lies 0.88 eV higher.", "Some polarisation reaches 1 per μm at 4.45 eV, and at 5.19 eV all of them do, a spread of 0.74 eV. The first polarisation lies at 39° from b and the last at 48° from a, 89° apart.", "Up to 11 eV, the mean ε₂, smoothed by 0.1 eV, has peaks of 3.2 at 5.7 eV, 3.0 at 7.3 eV, 3.1 at 8.2 eV and 2.5 at 9.3 eV.", "Spin–orbit coupling, which is left out, narrows the least direct gap by 0.16 eV, and may move the onsets by as much.", "The remaining notes are on the crystal's structure and ground state.", "The crystal's relaxation moved far from the starting structure."]}, "run_times": {"this_property": ["HSE06 single point with band energies (12 atoms, 36 k-points, bands at 7 k-points): 18 s on 16 vCPUs (Intel Xeon).", "r²SCAN single point with independent-particle optics (12 atoms, 96 k-points, 48-point k-mesh for the optics, 91 bands, k·p interpolation between the k-points): 66 s on 4 vCPUs (Intel Xeon).", "r²SCAN single point with independent-particle optics (12 atoms, 96 k-points, 1 k-point for the optics, 23 empty bands): 34 s on 4 vCPUs (Intel Xeon).", "Together these used 11 vCPU-minutes."]}}